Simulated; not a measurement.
{"formula": "FeNi2Pd9", "space_group": "P4/mmm", "property": "electric field gradients and quadrupole couplings", "method": {"name": "r²SCAN", "program": "our DFT code", "known_error": "In our tests on 74 crystals, none a known magnet or with a U, 83 quadrupole couplings lay typically 10% from the measured ones, but small ones can be far off, and in four salts with nearly degenerate d orbitals Fe's Mössbauer splittings were mostly 1.6 to 3 times too large."}, "notes": ["The gradients are for atoms at rest. Vzz is the tensor's principal value of largest size. A coupling is the size of eQVzz/h, for the isotope's tabulated quadrupole moment Q (Stone, IAEA, INDC(NDS)-0833, 2021). A site's number counts its element's sites in the structure's order.", "The gradient at Ni is less sure than the known error says. In our repeats of gradients over 0.3 × 10²¹ V/m² that passed our other checks, our DFT code's and VASP's sizes differed by over a quarter at 17 of 48 sites of Ni and 12 of 44 of Ir, against 4% of all others.", "The gradients are those of the magnetic state, whose order, uneven filling of the orbitals or slight distortion can give a site a gradient or an asymmetry that the structure's symmetry forbids. Where it makes a site's atoms differ, the largest is given. An NQR line leaves out the hyperfine field of that order, which would split it.", "The remaining notes are on the crystal's structure and ground state.", "r²SCAN puts the magnetic metals Cr, Fe and Co too low in energy beside many of their compounds, so one that has been made can seem unstable, most of all where that element is among its competing phases.", "r²SCAN can give a metal moments that are too large, or that the real one lacks, and can choose the wrong order."], "caution": "Some of these results are doubtful; see the notes after them.", "values": {"sites": {"Fe": {"Vzz_1e21_V_per_m2": -0.7, "asymmetry": 0.0}, "Ni": {"Vzz_1e21_V_per_m2": -2.26, "asymmetry": 0.0, "Vzz_axis": "along c", "isotope": "61Ni", "quadrupole_coupling_size_MHz": 8.87, "highest_NQR_line_MHz": 4.43}, "Pd1": {"Vzz_1e21_V_per_m2": -2.88, "asymmetry": 0.0, "isotope": "105Pd", "quadrupole_coupling_size_MHz": 45.9, "highest_NQR_line_MHz": 13.8}, "Pd2": {"Vzz_1e21_V_per_m2": -1.64, "asymmetry": 0.08, "isotope": "105Pd", "quadrupole_coupling_size_MHz": 26.1, "highest_NQR_line_MHz": 7.83}, "Pd3": {"Vzz_1e21_V_per_m2": -1.4, "asymmetry": 0.0, "isotope": "105Pd", "quadrupole_coupling_size_MHz": 22.4, "highest_NQR_line_MHz": 6.71}, "Pd4": {"Vzz_1e21_V_per_m2": -1.77, "asymmetry": 0.12, "isotope": "105Pd", "quadrupole_coupling_size_MHz": 28.3, "highest_NQR_line_MHz": 8.45}}}, "structure": {"cell": {"a": 3.839, "c": 11.502}, "sites": [["Fe", "1a", 0, 0, 0], ["Ni", "2g", 0, 0, 0.3367], ["Pd", "1c", 0.5, 0.5, 0], ["Pd", "2e", 0, 0.5, 0.5], ["Pd", "2h", 0.5, 0.5, 0.3334], ["Pd", "4i", 0, 0.5, 0.1667]], "relaxed_in": "r²SCAN", "starting_structure": "a calculated one from the Alexandria database"}, "ground_state": {"method": "r²SCAN", "program": "our DFT code", "energy_above_hull_meV_per_atom": 47, "magnetic_order": "ferromagnetic"}, "notes_on_the_results": {"notes": ["At Ni, a coarser mesh of k-points changes the gradient by 13%.", "By Löwdin's projections, Ni's d orbitals hold 8.71 electrons, and dxy + dx²−y² − (dxz + dyz)/2 − dz² is −0.07, with z along the axis of Vzz. These counts move charge from anions to cations, so they compare only between sites with like neighbours, and to about 0.03 electron. A positive imbalance makes Vzz more positive, but uneven p orbitals, which aren't counted, often outweigh it.", "The gradient at Pd1, Pd2, Pd3 and Pd4 is what is left of large parts that cancel. In our repeats of gradients over 0.3 × 10²¹ V/m² that passed our other checks, our DFT code's and VASP's sizes differed by over a quarter at 3 of 36 sites of Pd and 12 of 55 of Pt.", "At Fe, Pd1, Pd2, Pd3 and Pd4, a coarser mesh of k-points may change the gradient by up to a quarter, or by 0.04 × 10²¹ V/m² where it is small."]}, "run_times": {"this_property": ["Our DFT code, r²SCAN single point with electric field gradients, 2 runs (12 atoms, spin-polarised): 32 s (486 k-points) and 75 s (1,152 k-points) on 16 vCPUs (AMD EPYC).", "Our DFT code, r²SCAN single point (12 atoms, 486 k-points, spin-polarised): 23 s on 16 vCPUs (AMD EPYC).", "Together these used 35 vCPU-minutes."]}}